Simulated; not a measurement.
{"formula": "ZrV2Mo", "space_group": "Immm", "property": "optical response and colour of a metal", "method": {"name": "r²SCAN", "program": "dft", "known_error": "In our tests on 21 metals, its reflectance near 633 nm missed the measured one by 4 percentage points in the median, but by 19 to 28 in copper, TiN and AuAl₂, and in an earlier test by 38 in VN."}, "notes": ["The spectrum is that of independent particles, without local fields or spin–orbit coupling. The free electrons' damping isn't calculated, but taken as 0.1 eV. The transitions between bands are smeared by 0.1 eV, and their lifetimes, which would smooth peaks and dips, are left out.", "A reflectance is a flat surface's at normal incidence, and the colour is that of its mirror reflection in daylight. They and ε are means over polarisations. The film is free-standing and has that mean ε, and the sunlight is AM1.5G. The sphere is far smaller than the wavelength, and a value for a range is a mean over photon energy. The dip is the lowest clear local minimum from 390 to 750 nm, and its place is only rough.", "These are the figures of the magnetic order that is given, and can change much with that order. The plasma energy and colour can be far off if the moments are false.", "The lowest plasmon is taken as the first energy at which ε₁ rises through zero with an ε₂ under 2, or under 5 if that zero is sharp. The strongest peak of energy loss can lie far higher. Over 8 eV ε₁ often grazes zero, so the plasmon can be many eV wide, and another zero could have counted. Its energy hasn't been tested against measurement.", "The remaining notes are on the crystal's structure and ground state.", "r²SCAN can give a metal moments that are too large, or that the real one lacks, and can choose the wrong order."], "structure": {"cell": {"a": 3.217, "b": 4.672, "c": 8.894}, "sites": [["Zr", "2a", 0, 0, 0], ["V", "4j", 0.5, 0, 0.272], ["Mo", "2c", 0.5, 0.5, 0]], "relaxed_in": "r²SCAN", "starting_structure": "a guess, made by putting other elements into a structure that a learned potential had relaxed, and scaling its cell"}, "values": {"unscreened_plasma_energy_of_free_electrons_eV": 4.01, "least_unscreened_plasma_energy_over_polarisations_eV": 3.39, "polarisation_of_plasmon_and_onset": "along a", "lowest_plasmon_eV": 13.96, "interband_onset_eV": null, "reflectance_percent": {"450 nm": 55, "550 nm": 54, "633 nm": 59, "650 nm": 59}, "permittivity_at_633_nm": {"ε1": 0.03, "ε2": 28}, "dip_in_reflectance": {"wavelength_nm": 540, "reflectance_percent": 53}, "interband_ε2": {"0.5 eV": 99, "0.75 eV": 54, "1 eV": 35, "1.25 eV": 25, "1.5 eV": 29, "2 eV": 27, "3 eV": 21, "5 eV": 11}, "colour_CIELAB": {"L*": 79, "a*": 3, "b*": 0, "C*": 3}, "sunlight_absorbed_by_an_opaque_piece_percent": 39, "daylight_through_a_10_nm_film_percent": 18, "width_of_hyperbolic_range_eV": 0.0, "absorption_of_a_small_sphere_in_water_um2_per_um3": {"400 to 700 nm": 11, "700 to 1350 nm": 4.5}, "mean_interband_ε2_from_800_to_2500_nm": 43}, "ground_state": {"method": "r²SCAN", "program": "dft", "energy_above_hull_meV_per_atom": 171, "magnetic_order": "antiferromagnetic"}, "notes_on_the_results": {"notes": ["The free electrons' plasma energy is 4.01 eV (4.8 along a, 3.6 along b and 3.4 along c). The plasmon is given for light polarised along a, where the crystal conducts best. That polarisation's ε₁ first rises through zero at 1.44 eV, but with an ε₂ of 25 that is too damped to count as a plasmon. The lowest zero that is sharp, or has little loss, is the plasmon at 13.96 eV.", "For light polarised along a, the ε₂ of the transitions between bands is already over 1 at 0.3 eV, the lowest energy that is looked at, so no onset is given. A clear window, in which it stays under 1 just above the plasmon, is looked for only where the plasmon lies under 5 eV.", "At 633 nm, by axis, ε is −0.50 + 26i along a, −1.3 + 23i along b and 1.9 + 35i along c. Depending on the polarisation, it reflects 58% along a, 57% along b and 61% along c, a contrast of 4 points.", "The absorption of a small sphere of it in water has no strong, clear peak between 0.5 and 5 eV, but rises to 39 μm² per μm³ by 5 eV. The sphere's plasmon needs ε₁ near −3.5 and a small ε₂.", "From 2.80 eV to 3.72 eV, ε₁ is negative for one polarisation and positive for another, and that is the widest of several such stretches. But to count as hyperbolic it has to be larger in size than ε₂ in both, and no such range is 0.05 eV wide. Within that stretch it comes nearest at 3.17 eV, where ε is −1.9 + 24i along a, 0.63 + 17i along b and 2.0 + 25i along c."]}, "run_times": {"this_property": ["r²SCAN single point with independent-particle optics (8 atoms, 1,568 k-points, 392-point k-mesh for the optics, 135 bands, k·p interpolation between the k-points, spin-polarised): 79 s on 16 vCPUs (AMD EPYC)."]}}